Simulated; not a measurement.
{"formula": "Li2HPO4", "space_group": "Pmn2_1", "property": "Bader charges", "method": {"name": "r²SCAN, with Bader's analysis of the density", "program": "our DFT code", "known_error": "In our tests on over 100 crystals, our DFT code's and VASP's mean charges of an element differed by 0.01 e in the median, and by about 0.3 e at most, in perchlorates, where our DFT code's match a calculation with all the electrons."}, "notes": ["Sites are numbered by element in the order of the structure's list, and are given only where an element's atoms differ by 0.05 e or more.", "A Bader charge is not an oxidation state: in a salt it's usually smaller, and in an alloy it also counts how the atoms share the space.", "Our own script averages the atoms' charges, and gives any maximum of the density on a bond between two like atoms of a non-metal or metalloid to those atoms.", "The remaining notes are on the crystal's structure and ground state.", "The gap in r²SCAN is typically 20 to 30% too narrow, by our tests."], "values": {"mean_charges_e": {"Li": 0.9, "H": 0.64, "P": 3.85, "O": -1.58}, "charges_of_unlike_sites_e": {"O1": -1.61, "O2": -1.46, "O3": -1.61}, "mean_basin_volumes_Å3": {"Li": 3.1, "H": 2.2, "P": 2.8, "O": 16.9}}, "structure": {"cell": {"a": 6.441, "b": 5.146, "c": 4.75}, "sites": [["Li", "4b", 0.2373, 0.1652, 0], ["H", "2a", 0, 0.4939, 0.4141], ["P", "2a", 0, 0.6642, 0.9897], ["O", "2a", 0, 0.3784, 0.9152], ["O", "2a", 0, 0.6706, 0.3392], ["O", "4b", 0.1962, 0.8075, 0.9041]], "relaxed_in": "r²SCAN", "starting_structure": "a calculated one from the Alexandria database"}, "ground_state": {"method": "r²SCAN", "program": "our DFT code", "energy_above_hull_meV_per_atom": 35, "magnetic_order": "none"}, "run_times": {"this_property": ["Our DFT code, r²SCAN single point with Bader charges (16 atoms, 240 k-points): 45 s on 4 vCPUs (Intel Xeon)."]}}